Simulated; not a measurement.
{"formula": "K2RuONBr5", "space_group": "Pnma", "property": "effective masses", "method": {"name": "r²SCAN+rVV10 without spin–orbit coupling or phonons, as the bare bands' conductivity masses, averaged over each edge's carriers at 300 K", "program": "The DFT code and BoltzTraP2 26.3.1"}, "notes": ["A carrier's mass is the harmonic mean over directions.", "The distance to the next band is the least at one k-point, among the states within 0.1 eV of the edge.", "Values are capped at 50 mₑ. A heavier mass is only rough, and the interpolation's noise can make it far too light.", "Coordinates of k are in the reciprocal axes of the conventional cell.", "The remaining notes are on the crystal's structure and ground state.", "The gap of a halide in r²SCAN+rVV10 is typically 25 to 35% too narrow, by our tests."], "caution": "Some of these results are doubtful; see the notes after them.", "structure": {"cell": {"a": 13.633, "b": 10.778, "c": 7.199}, "sites": [["K", "8d", 0.1424, 0.0014, 0.1532], ["Ru", "4c", 0.1081, 0.25, 0.6779], ["O", "4c", 0.4587, 0.25, 0.1006], ["N", "4c", 0.0137, 0.25, 0.5193], ["Br", "4c", 0.0018, 0.25, 0.9664], ["Br", "4c", 0.2255, 0.25, 0.4036], ["Br", "4c", 0.2573, 0.25, 0.8861], ["Br", "8d", 0.1114, 0.0152, 0.6862]], "relaxed_in": "r²SCAN+rVV10", "starting_structure": "a calculated one from the Materials Project"}, "values": {"electron_mass_mₑ": 2.0, "electron_masses_by_direction_mₑ": {"along c": 1.2, "along b": 2.4, "along a": 3.8}, "electron_density_of_states_mass_mₑ": 2.7, "effective_density_of_conduction_states_at_300_K_per_cm3": 1.1e+20, "conduction_bottom_at": "near k = (0, 0, 0.23)", "distance_to_the_next_conduction_band_eV": 0.0, "hole_mass_mₑ": 7.4, "hole_masses_by_direction_mₑ": {"along b": 2.8, "along a": 24, "along c": "over 50"}, "hole_density_of_states_mass_mₑ": 9.5, "effective_density_of_valence_states_at_300_K_per_cm3": 7.4e+20, "valence_top_at": "Γ", "distance_to_the_next_valence_band_eV": 0.0}, "ground_state": {"method": "r²SCAN+rVV10", "program": "dft", "energy_above_hull_meV_per_atom": 7, "magnetic_order": "none"}, "notes_on_the_results": {"notes": ["The valence band comes within 0.02 eV of its top at a point near k = (0, 0, 0.23) too.", "Holes, whose edge lies at Γ: 2.84 mₑ along b, 24.4 along a and 79 along c, with a harmonic mean of 7.40. Their band comes within 0.02 eV of that edge at a point near k = (0, 0, 0.23), where the gap counts as direct. Their density-of-states mass, with all bands and valleys, is 9.52 mₑ. At the edge's own wavevector, the next band lies 0.06 eV lower. Among the states within 0.1 eV of the edge, that vertical distance falls to zero."], "on_the_method": {"known_error": "We have no test on bands as narrow as its holes', whose masses depend strongly on the functional, and whose real carriers often hop as small polarons."}}, "run_times": {"this_property": ["r²SCAN+rVV10 single point with band energies, 7 runs (40 atoms, 12 k-points): from 10 s (bands at 1 k-point) to 2.8 min (bands at 320 k-points) on 16 vCPUs (AMD EPYC), summing to 8.3 min.", "BoltzTraP2, band interpolation and Boltzmann transport (40 atoms, 14 bands, 340 irreducible k-points): 8 s on 4 vCPUs (AMD EPYC).", "Together these used 2.2 vCPU-hours."]}}